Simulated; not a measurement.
{"formula": "Y6O5F8", "space_group": "P1", "property": "relaxed structure and formation energy", "method": {"name": "r²SCAN", "program": "dft", "known_error": "On oxides and halides in our tests, it missed measured formation enthalpies by 0.07 eV per atom and volumes by 1% on average. Its competing phases and elements may have used any of our builds. Put on one zero, their energies agreed within 0.13 meV per atom in nine of ten, but about one magnetic run in fifty ended in another state."}, "notes": ["The hull is built from a list of measured and predicted phases of these elements, in the same method. Most of those were relaxed by a learned potential and then loosely by DFT, which in a few left the potential's cell as it was.", "In our tests the cohesive energies of 22 transition metals missed by 0.4 eV per atom on average, and a compound carries its elements' errors in proportion.", "A label such as Y1 counts that element's sites, in the structure's order.", "The formation energy is relative to hcp Y (ferromagnetic in r²SCAN, unlike the real metal; the moments lower that metal by about 40 meV per Y atom), O₂ molecules and F₂ molecules.", "The gap in r²SCAN is typically 20 to 30% too narrow, by our tests."], "values": {"formation_energy_eV_per_atom": -4.223, "energy_above_hull_meV_per_atom": 52, "cohesive_energy_eV_per_atom": 6.64, "band_gap_eV": 5.45, "gap_is_direct": false, "least_direct_gap_eV": 5.46, "density_g_per_cm3": 5.11, "volume_Å3_per_atom": 13.09, "magnetic_order": "none", "dimensions_of_bonding": 3, "is_polar": true, "nearest_neighbours_Å": {"Y–O": 2.19, "Y–F": 2.23}, "neighbours": {"Y1 and Y5": "3 O at 2.23 to 2.33 Å and 5 F at 2.27 to 2.59 Å [more F from 3.15 Å]", "Y2": "4 O (1 at 2.19, 1 at 2.20 and 2 at 2.33 Å) and 3 F (2 at 2.28 and 1 at 2.60 Å) [1 more F at 3.27 Å]", "Y3": "5 F at 2.23 to 2.73 Å and 3 O (2 at 2.23 and 1 at 2.28 Å)", "Y4": "4 O (1 at 2.23, 2 at 2.27 and 1 at 2.28 Å) and 4 F at 2.34 to 2.58 Å", "Y6": "3 O (1 at 2.19, 1 at 2.27 and 1 at 2.31 Å) and 5 F at 2.30 to 2.46 Å", "O1 and O5": "4 Y at 2.19 to 2.28 Å", "O2, O3 and O4": "4 Y at 2.23 to 2.33 Å", "F1": "4 Y at 2.33 to 2.49 Å", "F2 and F3": "3 Y at 2.23 to 2.40 Å", "F4": "4 Y (3 at 2.37 to 2.42 and 1 at 2.73 Å)", "F5 and F7": "3 Y at 2.27 to 2.55 Å", "F6": "4 Y at 2.30 to 2.60 Å", "F8": "3 Y (1 at 2.26, 1 at 2.35 and 1 at 2.59 Å)"}, "shortest_distances_of_other_pairs_Å": {"Y–Y": 3.51}, "lowest_mixture_of_other_formulas": [{"formula": "Y3O2F5", "space_group": "Pnma", "share_of_atoms": 0.526, "formation_energy_eV_per_atom": -4.333, "structure_is_by_analogy": true}, {"formula": "YOF", "space_group": "R-3m", "share_of_atoms": 0.474, "formation_energy_eV_per_atom": -4.209, "structure_is_from": "the Materials Project"}], "energy_above_that_mixture_meV_per_atom": 52}, "structure": {"cell": {"a": 5.436, "b": 5.49, "c": 8.679, "alpha": 73.81, "beta": 88.69, "gamma": 89.22}, "sites": [["Y", "1a", 0, 0, 0], ["Y", "1a", -0.0002, 0.6811, 0.6643], ["Y", "1a", 0.0029, 0.3472, 0.3122], ["Y", "1a", 0.4057, 0.1777, 0.6523], ["Y", "1a", 0.4355, 0.8048, 0.3423], ["Y", "1a", 0.4458, 0.5433, 0.9667], ["O", "1a", 0.1891, 0.5083, 0.4943], ["O", "1a", 0.192, 0.0202, 0.4802], ["O", "1a", 0.2031, 0.3379, 0.8342], ["O", "1a", 0.2111, 0.6721, 0.1548], ["O", "1a", 0.2163, 0.8484, 0.8204], ["F", "1a", 0.2992, 0.172, 0.1549], ["F", "1a", 0.6437, 0.8746, 0.5583], ["F", "1a", 0.6667, 0.4234, 0.4431], ["F", "1a", 0.6872, 0.7074, 0.1407], ["F", "1a", 0.6803, 0.4104, 0.758], ["F", "1a", 0.7177, 0.8881, 0.839], ["F", "1a", 0.82, 0.3509, 0.0439], ["F", "1a", 0.8226, 0.9971, 0.2797]], "relaxed_in": "r²SCAN", "before_relaxation": {"source": "a calculated one from the Alexandria database", "space_group": "P1", "cell": {"a": 5.518, "b": 5.545, "c": 8.755, "alpha": 74.33, "beta": 87.96, "gamma": 89.33}, "sites": [["Y", "1a", 0, 0, 0], ["Y", "1a", 0.0044, 0.6841, 0.6644], ["Y", "1a", 0.0123, 0.3365, 0.3154], ["Y", "1a", 0.4089, 0.1797, 0.6505], ["Y", "1a", 0.4364, 0.8036, 0.3385], ["Y", "1a", 0.4438, 0.545, 0.9639], ["O", "1a", 0.1933, 0.5063, 0.4937], ["O", "1a", 0.1997, 0.0176, 0.481], ["O", "1a", 0.2005, 0.341, 0.8326], ["O", "1a", 0.2023, 0.6648, 0.1536], ["O", "1a", 0.2257, 0.8516, 0.8189], ["F", "1a", 0.3028, 0.169, 0.1525], ["F", "1a", 0.6501, 0.8755, 0.5502], ["F", "1a", 0.6641, 0.4241, 0.4274], ["F", "1a", 0.6636, 0.7492, 0.1185], ["F", "1a", 0.6811, 0.4147, 0.7529], ["F", "1a", 0.7344, 0.8933, 0.8262], ["F", "1a", 0.8096, 0.3512, 0.0492], ["F", "1a", 0.8451, 0.9842, 0.2771]]}}, "notes_on_the_results": {"notes": ["DFT reaches this structure both by itself and after a learned potential has taken the relaxation's first steps. No distortion of lower symmetry was looked for, except any that an order of spins or orbitals brings, so the crystal may be unstable against one.", "Through its 3 to 4 O and 3 to 5 F, each Y shares a face with 0 to 1 Y, edges with 7 to 10 Y, and corners with 2 to 5 Y.", "Another structure of this formula, one from the Materials Project in space group P2_1/c, lies 38 meV per atom below the crystal. That structure has a formation energy of −4.261 eV per atom and 13.1 Å³ per atom, and is listed with 76 atoms in its primitive cell. On its own mesh of k-points, that structure's gap is 5.8 eV in r²SCAN.", "No moments survive from a start with parallel spins.", "The band gap is indirect, from the zone-boundary point k = (0.5, 0, 0.5) to Γ. The least direct gap lies at Γ. Here k is in the reciprocal axes of the conventional cell."]}, "run_times": {"relaxation_and_ground_state": ["The learned potential PET-MAD, first guess at the structure, which DFT may not use (19 atoms): 17 s on 4 vCPUs (AMD EPYC).", "r²SCAN single point, 3 runs (19 atoms): from 9 s to 19 s (both of those: 36 k-points, spin-polarised) on 16 vCPUs, summing to 41 s.", "r²SCAN relaxation, 3 runs (19 atoms): from 6 s (24 k-points, 6 steps) to 9 s (36 k-points, 7 steps) on 16 vCPUs, summing to 24 s.", "r²SCAN single point with band energies, 2 runs (19 atoms, 36 k-points): 6 s (bands at 29 k-points) and 22 s (bands at 158 k-points) on 16 vCPUs (AMD EPYC).", "Together these used 26 vCPU-minutes."]}}